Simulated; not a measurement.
{"formula": "AcHg2Al2", "space_group": "P4/nmm", "property": "plasma frequency and Fermi velocity", "method": {"name": "r²SCAN", "program": "The DFT code and BoltzTraP2 26.3.1", "known_error": "In our tests on 28 metals, its plasma frequencies missed the measured ones by 13% in the median and were mostly too high, most of all in the magnets Fe and FeSn, at 1.7 and 2.6 times the measured."}, "notes": ["BoltzTraP2 interpolated the bands from 1440 irreducible k-points. The sums over the Fermi surface are at 300 K, without spin–orbit coupling. The plasma frequency is Drude's, unscreened. All electrons are taken to have one mean free path λ, which isn't calculated. Correlations that make electrons heavier are left out."], "structure": {"origin_choice": 2, "cell": {"a": 4.611, "c": 11.153}, "sites": [["Ac", "2c", 0.25, 0.25, 0.2485], ["Hg", "2a", 0.75, 0.25, 0], ["Hg", "2c", 0.25, 0.25, 0.6315], ["Al", "2b", 0.75, 0.25, 0.5], ["Al", "2c", 0.25, 0.25, 0.8683]], "relaxed_in": "r²SCAN", "starting_structure": "a calculated one from the Alexandria database"}, "values": {"plasma_frequency_eV": 4.6, "rms_fermi_velocity_1e5_m_per_s": 8.05, "resistivity_times_mean_free_path_1e-16_ohm_m2": 19.6, "lowest_plasma_frequency_eV": 3.71, "highest_plasma_frequency_eV": 4.98, "resistivity_times_mean_free_path_along_best_axis_1e-16_ohm_m2": 17.1, "resistivity_times_mean_free_path_along_worst_axis_1e-16_ohm_m2": 27.7}, "ground_state": {"method": "r²SCAN", "program": "dft", "energy_above_hull_meV_per_atom": 0, "magnetic_order": "none"}, "notes_on_the_results": {"notes": ["The plasma frequency is 4.98 eV in the ab plane and 3.71 along c, with a root mean square of 4.60. On their own k-mesh, these sums have 0.30 states per eV and atom at the Fermi level.", "The resistivity times λ is 17.1 × 10⁻¹⁶ Ω m² in the ab plane and 27.7 along c, with a harmonic mean of 19.6."]}, "run_times": {"this_property": ["r²SCAN single point with band energies (10 atoms, 196 k-points, bands at 40 k-points): 41 s on 4 vCPUs (Intel Xeon).", "r²SCAN single point with band energies, 8 runs (10 atoms, 196 k-points): from 12 s (bands at 93 k-points) to 76 s (bands at 1,440 k-points) on 16 vCPUs (Intel Xeon), summing to 4.5 min.", "BoltzTraP2, band interpolation and Boltzmann transport, 5 runs (10 atoms, 4 bands): from 7 s (93 irreducible k-points) to 22 s (1,440 irreducible k-points) on 4 vCPUs (AMD EPYC), summing to 58 s.", "Together these used 79 vCPU-minutes."]}}